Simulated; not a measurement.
{"formula": "Ca2MgZn4Ga3", "space_group": "P-4m2", "property": "optical response and colour of a metal", "method": {"name": "r²SCAN", "program": "dft", "known_error": "In our tests on 21 metals, its reflectance near 633 nm missed the measured one by 4 percentage points in the median, but by 19 to 28 in copper, TiN and AuAl₂, and in an earlier test by 38 in VN."}, "notes": ["The spectrum is that of independent particles, without local fields or spin–orbit coupling. The free electrons' damping isn't calculated, but taken as 0.1 eV. The transitions between bands are smeared by 0.1 eV, and their lifetimes, which would smooth peaks and dips, are left out.", "A reflectance is a flat surface's at normal incidence, and the colour is that of its mirror reflection in daylight. They and ε are means over polarisations. The film is free-standing and has that mean ε, and the sunlight is AM1.5G. The sphere is far smaller than the wavelength, and a value for a range is a mean over photon energy. The dip is the lowest clear local minimum from 390 to 750 nm, and its place is only rough.", "The lowest plasmon is taken as the first energy at which ε₁ rises through zero with an ε₂ under 2, or under 5 if that zero is sharp. The strongest peak of energy loss can lie far higher. Over 8 eV ε₁ often grazes zero, so the plasmon can be many eV wide, and another zero could have counted. Its energy hasn't been tested against measurement."], "structure": {"cell": {"a": 4.206, "c": 11.012}, "sites": [["Ca", "2g", 0, 0.5, 0.2618], ["Mg", "1a", 0, 0, 0], ["Zn", "1c", 0.5, 0.5, 0.5], ["Zn", "1d", 0, 0, 0.5], ["Zn", "2g", 0, 0.5, 0.8551], ["Ga", "1b", 0.5, 0.5, 0], ["Ga", "2g", 0, 0.5, 0.6319]], "relaxed_in": "r²SCAN", "starting_structure": "a calculated one from the Alexandria database"}, "values": {"unscreened_plasma_energy_of_free_electrons_eV": 5.75, "least_unscreened_plasma_energy_over_polarisations_eV": 5.51, "polarisation_of_plasmon_and_onset": "none, as they are those of the mean ε", "lowest_plasmon_eV": 12.61, "interband_onset_eV": null, "reflectance_percent": {"450 nm": 55, "550 nm": 54, "633 nm": 48, "650 nm": 49}, "permittivity_at_633_nm": {"ε1": 1.4, "ε2": 13}, "dip_in_reflectance": {"wavelength_nm": 620, "reflectance_percent": 47}, "interband_ε2": {"0.5 eV": 70, "0.75 eV": 29, "1 eV": 20, "1.25 eV": 13, "1.5 eV": 14, "2 eV": 14, "3 eV": 14, "5 eV": 4.9}, "colour_CIELAB": {"L*": 78, "a*": -5, "b*": -3, "C*": 6}, "sunlight_absorbed_by_an_opaque_piece_percent": 35, "daylight_through_a_10_nm_film_percent": 24, "width_of_hyperbolic_range_eV": 0.0, "absorption_of_a_small_sphere_in_water_um2_per_um3": {"400 to 700 nm": 16, "700 to 1350 nm": 6.6}, "mean_interband_ε2_from_800_to_2500_nm": 24}, "ground_state": {"method": "r²SCAN", "program": "dft", "energy_above_hull_meV_per_atom": 44, "magnetic_order": "none"}, "notes_on_the_results": {"notes": ["The free electrons' plasma energy is 5.75 eV (5.9 across c and 5.5 along c). The mean ε₁ first rises through zero at 1.91 eV, but with an ε₂ of 13 that is too damped to count as a plasmon. The lowest zero that is sharp, or has little loss, is the plasmon at 12.61 eV.", "Up to 8 eV, the mean ε₂ of the transitions between bands has a local peak of 21 at 2.3 eV. It is already over 1 at 0.3 eV, the lowest energy that is looked at, so no onset is given. A clear window, in which it stays under 1 just above the plasmon, is looked for only where the plasmon lies under 5 eV.", "At 633 nm, by axis, ε is 4.0 + 16i across c and −3.7 + 9.0i along c. Depending on the polarisation, it reflects 46% across c and 51% along c, a contrast of 5 points.", "Between 0.5 and 5 eV, a small sphere of it in water absorbs with its most prominent peak at 1.92 eV, where its cross-section for each volume is 15 μm² per μm³ and ε is −4.9 + 8.8i for the polarisation that absorbs most. By 5 eV that cross-section has risen further, to 99. The sphere's plasmon needs ε₁ near −3.5 and a small ε₂.", "From 1.80 eV to 2.11 eV, ε₁ is negative for one polarisation and positive for another, and that is the widest of several such stretches. But to count as hyperbolic it has to be larger in size than ε₂ in both, and no such range is 0.05 eV wide. Within that stretch it comes nearest at 1.99 eV, where ε is 4.7 + 17i across c and −2.8 + 9.3i along c."]}, "run_times": {"this_property": ["r²SCAN single point with independent-particle optics (10 atoms, 300 k-points, 75-point k-mesh for the optics, 128 bands, k·p interpolation between the k-points): 76 s on 4 vCPUs (AMD EPYC)."]}}